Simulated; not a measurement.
{"formula": "La2Pt4AgGe3", "space_group": "P-4m2", "property": "orbital make-up of the electronic states", "method": {"name": "r²SCAN, with Löwdin's projections of the states", "program": "our DFT code", "known_error": "In our tests on 61 crystals, our DFT code and VASP agreed within 0.05 eV on a centre and 1 point on a share nine times in ten, but another choice of orbitals often changes a share by 10 to 60% of itself, and typically moves a centre by 0.1 eV, or by 0.3 for an early metal's d and 0.7 for a metal's p."}, "notes": ["Our DFT code projects the states on free atoms' orbitals, made orthogonal by Löwdin's method, and our own script averages over energy, so counts and shares are approximate.", "A shell's centre is the mean energy of the middle 80% of its filled states, over all its element's atoms, and its marks are the means around their 10% and 90% points. Its count includes its share of the bonds, so a formally empty shell has one too.", "Energies are from the Fermi level, and states are counted down to −12 eV, or −17 for La 5d, Ge 4s and Ge 4p. A shell may have gaps between its marks, so its centre is a mean and needn't be a level. Weight in a distant band can pull a mark far out, and the centre too.", "Densities of states are of both spins, and are converged to about 5%, except beside narrow peaks and in dips. Those at the Fermi level are averaged over about 0.1 eV, so beside a steep edge they take in its tail.", "The rest of the states lies in shells that aren't named, such as most elements' outer s, or in no orbital, as between the atoms. Most metals' empty p shells aren't projected on, so their neighbours' counts and shares take in part of that weight.", "The d shell of La is wide enough to take in part of the neighbours' states, so its weight in the filled states and at the Fermi level can be too high.", "The f shell of La is empty in the free atom, so its count is mixed in from other states, and its weight in the filled states and at the Fermi level depends much on the projection.", "These states are calculated without spin–orbit coupling, which would split Pt 5d."], "values": {"filled_shells": {"La 5d": {"electrons_per_atom": 2.0, "centre_eV": -2.82, "lower_mark_eV": -7.5, "upper_mark_eV": -0.3}, "La 4f": {"electrons_per_atom": 0.2, "centre_eV": -2.17, "lower_mark_eV": -5.2, "upper_mark_eV": -0.2}, "Pt 5d": {"electrons_per_atom": 9.0, "centre_eV": -3.61, "lower_mark_eV": -5.5, "upper_mark_eV": -1.8}, "Ag 4d": {"electrons_per_atom": 9.8, "centre_eV": -5.05, "lower_mark_eV": -5.9, "upper_mark_eV": -2.6}, "Ge 4s": {"electrons_per_atom": 1.4, "centre_eV": -9.15, "lower_mark_eV": -10.5, "upper_mark_eV": -2.8}, "Ge 4p": {"electrons_per_atom": 2.9, "centre_eV": -3.68, "lower_mark_eV": -6.1, "upper_mark_eV": -0.5}}, "states_at_the_fermi_level_per_eV_per_atom": 0.44, "mean_states_per_eV_per_atom_in_ranges_from_the_fermi_level": {"−1.5 to 0 eV": 0.48, "−0.3 to 0 eV": 0.52, "0 to 0.3 eV": 0.43, "0 to 1.5 eV": 0.45}, "shares_at_the_fermi_level_percent": {"Pt 5d": 29, "Ge 4p": 28, "La 5d": 25, "La 4f": 3, "Ge 4s": 2, "Ag 4d": 1, "the rest": 11}, "states_at_the_fermi_level_per_eV_per_atom_of_its_element": {"La 5d": 0.54, "La 4f": 0.074, "Pt 5d": 0.31, "Ag 4d": 0.065, "Ge 4s": 0.034, "Ge 4p": 0.41}}, "structure": {"cell": {"a": 4.383, "c": 10.341}, "sites": [["La", "2g", 0, 0.5, 0.2535], ["Pt", "1a", 0, 0, 0], ["Pt", "1b", 0.5, 0.5, 0], ["Pt", "2g", 0, 0.5, 0.6418], ["Ag", "1c", 0.5, 0.5, 0.5], ["Ge", "1d", 0, 0, 0.5], ["Ge", "2g", 0, 0.5, 0.8759]], "relaxed_in": "r²SCAN", "starting_structure": "a calculated one from the Alexandria database"}, "ground_state": {"method": "r²SCAN", "program": "our DFT code", "energy_above_hull_meV_per_atom": 53, "magnetic_order": "none"}, "notes_on_the_results": {"notes": ["Within 1.5 eV of the Fermi level the density of states, per eV and atom and averaged over about 0.1 eV, is highest (0.71) at −0.45 eV. Within 1.5 eV of the Fermi level it is lowest (0.31) at −1.30 eV."]}, "run_times": {"this_property": ["Our DFT code, r²SCAN single point with density of states (10 atoms, 256 k-points, 1,575-point k-mesh for the density of states): 42 s on 16 vCPUs (AMD EPYC)."]}}